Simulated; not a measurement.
{"formula": "C13H12Cl3N3Zn", "space_group": "P-1", "property": "electric field gradients and quadrupole couplings", "method": {"name": "r²SCAN+rVV10", "program": "dft", "known_error": "In our tests on 74 crystals, 83 quadrupole couplings of various elements lay typically 10% from the measured ones, and within 25% four times in five, though small ones can be far off."}, "notes": ["The gradients are for atoms at rest. Vzz is the tensor's principal value of largest size. A coupling is the size of eQVzz/h, for the isotope's tabulated quadrupole moment Q (Stone, IAEA, INDC(NDS)-0833, 2021). A site's number counts its element's sites in the structure's order.", "Our tests had no ²H, and no ¹⁴N in a molecule. Where water or a CH₃, NH₃ or NH₄ group turns, a measured coupling is an average, and can be far smaller."], "caution": "The crystal's structure or ground state is in some doubt; see the notes after the results.", "structure": {"cell": {"a": 6.56, "b": 9.527, "c": 12.057, "alpha": 85.92, "beta": 75.62, "gamma": 75.28}, "sites": [["N", "2i", 0.1965, 0.3267, 0.2871], ["N", "2i", 0.2481, 0.9541, 0.6324], ["N", "2i", 0.2361, 0.6231, 0.9521], ["H", "2i", 0.1664, 0.575, 0.1735], ["H", "2i", 0.2069, 0.2278, 0.3249], ["H", "2i", 0.1934, 0.7114, 0.0045], ["H", "2i", 0.206, 0.8781, 0.8515], ["H", "2i", 0.1439, 0.4149, 0.338], ["H", "2i", 0.2764, 0.9535, 0.545], ["H", "2i", 0.3067, 0.1094, 0.1441], ["H", "2i", 0.3303, 0.7133, 0.5124], ["H", "2i", 0.3607, 0.9995, 0.6516], ["H", "2i", 0.3754, 0.1312, 0.9346], ["H", "2i", 0.388, 0.2917, 0.759], ["H", "2i", 0.3781, 0.4621, 0.5891], ["Zn", "2i", 0.0373, 0.8849, 0.3114], ["C", "2i", 0.2138, 0.4786, 0.1214], ["C", "2i", 0.2471, 0.7876, 0.7938], ["C", "2i", 0.2338, 0.3414, 0.1731], ["C", "2i", 0.2537, 0.4905, 0.0033], ["C", "2i", 0.2716, 0.8097, 0.6775], ["C", "2i", 0.2692, 0.6461, 0.8374], ["C", "2i", 0.2951, 0.2149, 0.1027], ["C", "2i", 0.3184, 0.6921, 0.6029], ["C", "2i", 0.3137, 0.3655, 0.9313], ["C", "2i", 0.323, 0.5251, 0.7641], ["C", "2i", 0.3323, 0.2271, 0.9869], ["C", "2i", 0.3458, 0.3855, 0.8139], ["C", "2i", 0.3453, 0.5528, 0.6456], ["Cl", "2i", 0.0283, 0.3134, 0.5934], ["Cl", "2i", 0.0947, 0.885, 0.1209], ["Cl", "2i", 0.3075, 0.9649, 0.3543]], "relaxed_in": "r²SCAN+rVV10", "starting_structure": "a measured one from the Crystallography Open Database"}, "values": {"sites": {"N1": {"Vzz_1e21_V_per_m2": -7.38, "asymmetry": 0.23, "isotope": "14N", "quadrupole_coupling_size_MHz": 3.65, "highest_NQR_line_MHz": 2.94}, "N2": {"Vzz_1e21_V_per_m2": -5.69, "asymmetry": 0.5, "isotope": "14N", "quadrupole_coupling_size_MHz": 2.81, "highest_NQR_line_MHz": 2.46}, "N3": {"Vzz_1e21_V_per_m2": -4.9, "asymmetry": 0.5, "isotope": "14N", "quadrupole_coupling_size_MHz": 2.42, "highest_NQR_line_MHz": 2.12}, "H1": {"Vzz_1e21_V_per_m2": 2.81, "asymmetry": 0.11, "isotope": "2H", "quadrupole_coupling_size_MHz": 0.194, "highest_NQR_line_MHz": 0.151}, "H2": {"Vzz_1e21_V_per_m2": 3.54, "asymmetry": 0.17, "isotope": "2H", "quadrupole_coupling_size_MHz": 0.245, "highest_NQR_line_MHz": 0.194}, "H3": {"Vzz_1e21_V_per_m2": 2.9, "asymmetry": 0.2, "isotope": "2H", "quadrupole_coupling_size_MHz": 0.201, "highest_NQR_line_MHz": 0.16}, "H4": {"Vzz_1e21_V_per_m2": 2.78, "asymmetry": 0.11, "isotope": "2H", "quadrupole_coupling_size_MHz": 0.192, "highest_NQR_line_MHz": 0.149}, "H5": {"Vzz_1e21_V_per_m2": 3.56, "asymmetry": 0.17, "isotope": "2H", "quadrupole_coupling_size_MHz": 0.246, "highest_NQR_line_MHz": 0.195}, "H6": {"Vzz_1e21_V_per_m2": 3.1, "asymmetry": 0.12, "isotope": "2H", "quadrupole_coupling_size_MHz": 0.214, "highest_NQR_line_MHz": 0.167}, "H7": {"Vzz_1e21_V_per_m2": 2.82, "asymmetry": 0.08, "isotope": "2H", "quadrupole_coupling_size_MHz": 0.195, "highest_NQR_line_MHz": 0.15}, "H8": {"Vzz_1e21_V_per_m2": 2.84, "asymmetry": 0.09, "isotope": "2H", "quadrupole_coupling_size_MHz": 0.196, "highest_NQR_line_MHz": 0.152}, "H9": {"Vzz_1e21_V_per_m2": 3.22, "asymmetry": 0.1, "isotope": "2H", "quadrupole_coupling_size_MHz": 0.222, "highest_NQR_line_MHz": 0.173}, "H10": {"Vzz_1e21_V_per_m2": 2.87, "asymmetry": 0.07, "isotope": "2H", "quadrupole_coupling_size_MHz": 0.198, "highest_NQR_line_MHz": 0.152}, "H11": {"Vzz_1e21_V_per_m2": 2.76, "asymmetry": 0.05, "isotope": "2H", "quadrupole_coupling_size_MHz": 0.191, "highest_NQR_line_MHz": 0.145}, "H12": {"Vzz_1e21_V_per_m2": 2.85, "asymmetry": 0.07, "isotope": "2H", "quadrupole_coupling_size_MHz": 0.197, "highest_NQR_line_MHz": 0.151}, "Zn": {"Vzz_1e21_V_per_m2": -2.62, "asymmetry": 0.47, "isotope": "67Zn", "quadrupole_coupling_size_MHz": 7.72, "highest_NQR_line_MHz": 2.23}, "C1": {"Vzz_1e21_V_per_m2": 0.6, "asymmetry": 0.52}, "C2": {"Vzz_1e21_V_per_m2": 1.68, "asymmetry": 0.34}, "C3": {"Vzz_1e21_V_per_m2": 3.4, "asymmetry": 0.76}, "C4": {"Vzz_1e21_V_per_m2": -3.02, "asymmetry": 0.63}, "C5": {"Vzz_1e21_V_per_m2": -3.16, "asymmetry": 0.41}, "C6": {"Vzz_1e21_V_per_m2": -2.92, "asymmetry": 0.59}, "C7": {"Vzz_1e21_V_per_m2": 2.36, "asymmetry": 0.57}, "C8": {"Vzz_1e21_V_per_m2": 2.33, "asymmetry": 0.38}, "C9": {"Vzz_1e21_V_per_m2": 2.1, "asymmetry": 0.42}, "C10": {"Vzz_1e21_V_per_m2": 2.02, "asymmetry": 0.32}, "C11": {"Vzz_1e21_V_per_m2": 3.27, "asymmetry": 0.34}, "C12": {"Vzz_1e21_V_per_m2": 4.13, "asymmetry": 0.06}, "C13": {"Vzz_1e21_V_per_m2": 3.22, "asymmetry": 0.24}, "Cl1": {"Vzz_1e21_V_per_m2": 11.6, "asymmetry": 0.14, "Vzz_axis": "towards a neighbouring Zn", "isotope": "35Cl", "quadrupole_coupling_size_MHz": 23.0, "highest_NQR_line_MHz": 11.5}, "Cl2": {"Vzz_1e21_V_per_m2": 11.3, "asymmetry": 0.09, "Vzz_axis": "towards a neighbouring Zn", "isotope": "35Cl", "quadrupole_coupling_size_MHz": 22.4, "highest_NQR_line_MHz": 11.2}, "Cl3": {"Vzz_1e21_V_per_m2": 9.58, "asymmetry": 0.03, "Vzz_axis": "towards a neighbouring Zn", "isotope": "35Cl", "quadrupole_coupling_size_MHz": 18.9, "highest_NQR_line_MHz": 9.47}}}, "ground_state": {"method": "r²SCAN+rVV10", "program": "dft", "energy_above_hull_meV_per_atom": 152, "magnetic_order": "none"}, "notes_on_the_results": {"notes": ["By Löwdin's projections, Cl1's p orbital along the axis of Vzz holds 1.80 electrons, and the two across it 1.96 each on average; Cl2's p orbital along the axis of Vzz holds 1.80 electrons, and the two across it 1.95 each on average; Cl3's p orbital along the axis of Vzz holds 1.81 electrons, and the two across it 1.94 each on average. These counts move charge from anions to cations, so they compare only between sites with like neighbours, and to about 0.03 electron. In our tests an imbalance of under 0.2 electron followed the gradient poorly.", "The remaining notes are on the crystal's structure and ground state.", "In our tests on crystals of molecules, so narrow a gap in r²SCAN+rVV10 was typically 25 to 40% narrower than HSE06's, which may itself be too narrow."]}, "run_times": {"this_property": ["r²SCAN+rVV10 single point with electric field gradients (64 atoms, 72 k-points): 47 s on 16 vCPUs (Intel Xeon).", "r²SCAN+rVV10 single point (64 atoms, 72 k-points): 1.9 min on 16 vCPUs (Intel Xeon).", "Together these used 44 vCPU-minutes."]}}